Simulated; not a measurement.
{"formula": "K3AgNi2F9", "space_group": "C2/m", "property": "effective masses", "method": {"name": "r²SCAN+U without spin–orbit coupling or phonons, as the bare bands' conductivity masses, averaged over each edge's carriers at 300 K", "program": "The DFT code and BoltzTraP2 26.3.1", "known_error": "We have no test on magnets, whose masses depend strongly on the functional and the U."}, "notes": ["A carrier's mass is the harmonic mean over directions.", "The distance to the next band is the least at one k-point, among the states within 0.1 eV of the edge.", "The moments are held in their order, which a real crystal may have lost at 300 K. Another order, even of nearly the same energy, can halve or double a heavy mass.", "These masses can depend strongly on the U, and with the same U two codes differed by a quarter in one of our tests. Real carriers in such a crystal may hop as small polarons, which are left out.", "The remaining notes are on the crystal's structure and ground state.", "r²SCAN+U can choose the wrong magnetic order, or give one to a crystal that really has none."], "caution": "Some of these results are doubtful; see the notes after them.", "values": {"electron_mass_mₑ": 1.6, "electron_masses_by_direction_mₑ": {"along b": 0.94, "normal to the ab plane": 1.3, "along a": 9.9}, "electron_density_of_states_mass_mₑ": 1.7, "effective_density_of_conduction_states_at_300_K_per_cm3": 5.5e+19, "distance_to_the_next_conduction_band_of_its_spin_eV": 3.67, "hole_mass_mₑ": 2.2, "hole_masses_by_direction_mₑ": {"at 2° from [10−1]": 0.94, "at 22° from [101]": 5.5, "along b": 8.8}, "hole_density_of_states_mass_mₑ": 4.8, "effective_density_of_valence_states_at_300_K_per_cm3": 2.7e+20, "distance_to_the_next_valence_band_of_its_spin_eV": 0.1}, "structure": {"cell": {"a": 10.157, "b": 5.735, "c": 7.197, "beta": 92.58}, "sites": [["K", "2a", 0, 0, 0], ["K", "4i", 0.3283, 0, 0.672], ["Ag", "2c", 0, 0, 0.5], ["Ni", "4i", 0.3382, 0, 0.1554], ["F", "2b", 0, 0.5, 0], ["F", "4e", 0.25, 0.25, 0], ["F", "4i", 0.1931, 0, 0.3229], ["F", "8j", 0.0732, 0.2575, 0.6872]], "relaxed_in": "r²SCAN+U (U = 2.4 eV on Ni)", "starting_structure": "a calculated one from the Alexandria database"}, "ground_state": {"method": "r²SCAN+U", "program": "dft", "energy_above_hull_meV_per_atom": 15, "magnetic_order": "antiferromagnetic"}, "notes_on_the_results": {"notes": ["The gap of these bands, 0.64 eV, is well under HSE06's, 2.01, but HSE06 can overstate the gaps of such compounds, so either may be the nearer.", "The magnetic cell is twice as large as the crystal's primitive cell. That folds the bands, so the next band can be the same one, brought from another wavevector.", "The remaining notes are on the crystal's structure and ground state.", "The crystal's relaxation began in space group P-3m1 with 15 atoms in the primitive cell, and didn't keep that symmetry.", "Against the structure on which the magnetic orders were first compared, the lowest one's relaxation strains the crystal by up to 3.0% and shifts atoms by up to 0.18 Å.", "The crystal has moments on Ag, which has no U, and in our tests on such compounds the gap in r²SCAN+U was typically a third of HSE06's."]}, "run_times": {"this_property": ["r²SCAN+U single point with band energies, 8 runs (30 atoms, 288 k-points, spin-polarised): from 68 s (bands at 1 k-point) to 5.8 min (bands at 160 k-points) on 16 vCPUs, summing to 28 min.", "BoltzTraP2, band interpolation and Boltzmann transport (30 atoms, 6 bands, 536 irreducible k-points): 4 s on 4 vCPUs (AMD EPYC).", "Together these used 7.4 vCPU-hours."]}}